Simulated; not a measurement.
{"formula": "Pt6CuAl5", "space_group": "Immm", "property": "optical response and colour of a metal", "method": {"name": "r²SCAN", "program": "dft", "known_error": "In our tests on 21 metals, its reflectance near 633 nm missed the measured one by 4 percentage points in the median, but by 19 to 28 in copper, TiN and AuAl₂, and in an earlier test by 38 in VN."}, "notes": ["The spectrum is that of independent particles, without local fields or spin–orbit coupling. The free electrons' damping isn't calculated, but taken as 0.1 eV. The transitions between bands are smeared by 0.1 eV, and their lifetimes, which would smooth peaks and dips, are left out.", "A reflectance is a flat surface's at normal incidence, and the colour is that of its mirror reflection in daylight. They and ε are means over polarisations. The film is free-standing and has that mean ε, and the sunlight is AM1.5G. The sphere is far smaller than the wavelength, and a value for a range is a mean over photon energy. The dip is the lowest clear local minimum from 390 to 750 nm, and its place is only rough.", "The lowest plasmon is taken as the first energy at which ε₁ rises through zero with an ε₂ under 2, or under 5 if that zero is sharp. The strongest peak of energy loss can lie far higher. Over 8 eV ε₁ often grazes zero, so the plasmon can be many eV wide, and another zero could have counted. Its energy hasn't been tested against measurement."], "values": {"unscreened_plasma_energy_of_free_electrons_eV": 5.59, "least_unscreened_plasma_energy_over_polarisations_eV": 4.87, "polarisation_of_plasmon_and_onset": "along b", "lowest_plasmon_eV": 19.77, "interband_onset_eV": null, "reflectance_percent": {"450 nm": 49, "550 nm": 42, "633 nm": 49, "650 nm": 51}, "permittivity_at_633_nm": {"ε1": -1.5, "ε2": 9.0}, "dip_in_reflectance": {"wavelength_nm": 550, "reflectance_percent": 42}, "interband_ε2": {"0.5 eV": 107, "0.75 eV": 52, "1 eV": 27, "1.25 eV": 15, "1.5 eV": 11, "2 eV": 8.6, "3 eV": 13, "5 eV": 6.3}, "plasmonic_quality_−ε1/ε2_at_633_nm": 0.17, "colour_CIELAB": {"L*": 73, "a*": 4, "b*": -4, "C*": 6}, "sunlight_absorbed_by_an_opaque_piece_percent": 38, "daylight_through_a_10_nm_film_percent": 37, "width_of_hyperbolic_range_eV": 0.0, "absorption_of_a_small_sphere_in_water_um2_per_um3": {"400 to 700 nm": 17, "700 to 1350 nm": 7.0}, "mean_interband_ε2_from_800_to_2500_nm": 37}, "structure": {"cell": {"a": 4.023, "b": 7.077, "c": 11.948}, "sites": [["Pt", "4g", 0, 0.2627, 0], ["Pt", "8l", 0, 0.2285, 0.331], ["Cu", "2b", 0, 0.5, 0.5], ["Al", "2c", 0.5, 0.5, 0], ["Al", "4i", 0, 0, 0.1522], ["Al", "4j", 0.5, 0, 0.3243]], "relaxed_in": "r²SCAN", "starting_structure": "a calculated one from the Alexandria database"}, "ground_state": {"method": "r²SCAN", "program": "dft", "energy_above_hull_meV_per_atom": 56, "magnetic_order": "none"}, "notes_on_the_results": {"notes": ["The free electrons' plasma energy is 5.59 eV (5.4 along a, 6.4 along b and 4.9 along c). The plasmon is given for light polarised along b, where the crystal conducts best. That polarisation's ε₁ first rises through zero at 2.36 eV, but with an ε₂ of 12 that is too damped to count as a plasmon. The lowest zero that is sharp, or has little loss, is the plasmon at 19.77 eV.", "Up to 8 eV, the mean ε₂ of the transitions between bands has a local peak of 16 at 2.6 eV. For light polarised along b, the ε₂ of the transitions between bands is already over 1 at 0.3 eV, the lowest energy that is looked at, so no onset is given. A clear window, in which it stays under 1 just above the plasmon, is looked for only where the plasmon lies under 5 eV.", "At 633 nm, by axis, ε is 2.2 + 8.7i along a, −11 + 7.3i along b and 3.9 + 11i along c. Depending on the polarisation, it reflects 36% along a, 74% along b and 38% along c, a contrast of 38 points.", "Between 0.5 and 5 eV, a small sphere of it in water absorbs with its most prominent peak at 2.13 eV, where its cross-section for each volume is 17 μm² per μm³ and ε is −5.1 + 7.9i for the polarisation that absorbs most. By 5 eV that cross-section has risen further, to 60. The sphere's plasmon needs ε₁ near −3.5 and a small ε₂.", "From 2.42 eV to 4.21 eV, ε₁ is negative for one polarisation and positive for another, and that is the widest of several such stretches. But to count as hyperbolic it has to be larger in size than ε₂ in both, and no such range is 0.05 eV wide. Within that stretch it comes nearest at 3.36 eV, where ε is 2.0 + 11i along a, −7.0 + 10i along b and 1.7 + 12i along c."]}, "run_times": {"this_property": ["r²SCAN single point with independent-particle optics (12 atoms, 432 k-points, 156 bands, k·p interpolation between the k-points): 3.5 min on 4 vCPUs (AMD EPYC)."]}}